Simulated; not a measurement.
{"material": "amorphous Sm₀.₇B₀.₃O₁.₅ on GaN", "family": "amorphous insulators on GaN and silicon carbide", "design": {"channel": "GaN", "host": "Sm", "guest": "B", "share": 0.3, "nitrogen": 0}, "what": "one cell of amorphous Sm₀.₇B₀.₃O₁.₅", "formula": "Sm28B12O60", "method": "Quenched from the melt with the learned potential PET-MAD, which also gave the vibrations, and relaxed with its cell in r²SCAN (our DFT code). The gap with vibrations is from one snapshot, so its difference from the gap at rest is noisy. A gap is at Γ. It passes over one filled level for every 20 anions, and up to as many empty ones that are spread over fewer than ten atoms. The optical permittivity is from r²SCAN in VASP.", "check_against_measurements": {"summary": "Barriers for holes were compared with 18 photoemission values from three groups, mostly of simple oxides on GaN. A change of insulator within one group's values was 0.63 eV off, against 1.03 eV for predicting no change, but among the metal oxides alone it was hardly better than predicting no change. Barriers for electrons failed the same check (1.6 eV off, no better than no change), and oxynitrides, the interface's own dipole and the other properties are unchecked.", "properties": {"barrier for holes": {"bar": "missed, with an error in a change of 0.63 eV, where 0.5 was allowed and predicting no change gives 1.03", "least_change_taken_as_resolved": "0.65 eV"}}, "failed": {"barrier for electrons": "an error in a change of 1.63 eV, against a bar of 0.50 and 1.60 for predicting no change"}}, "known_limit": "Against 12 measured cases on GaN and SiC, ten of this method's conduction edges were within about 0.8 eV, as often high as low. MgO's was about 3 eV too low, and that of an oxide of Al and Ti 1.5 eV too high. So a change in the barrier for electrons between insulators was no better than predicting none. Where our DFT code holds a lanthanide's 4f shell in the core, it uses pslibrary's PAW files with an added f projector. That projector was set by agreement with VASP, so a repeat in VASP isn't wholly independent.", "caveats": ["The learned potential treated Sm as Y. DFT has Sm with its 4f shell in the core, so the edges leave out any 4f levels.", "By our own rule, a cell is partly crystallised if its cations' strongest Bragg peak is over half a perfect crystal's. Glassy ones have 0.15 to 0.4 of it, and some lie between.", "The hybrid's gaps of these glasses can miss those of real films by about 2 eV either way. Silica's is 9.9 eV against a measured 8.9 (Afanas'ev and Stesmans, 2000), and MgO's barriers on GaN are 2.3 eV for holes and 0.1 for electrons, against a measured 1.2 and 2.8 (Supardan and colleagues, 2019)."], "quench_ps": 13.8, "partly_crystallised": false, "density_g_cm3": 5.978, "optical_permittivity_zz": 3.444, "gap_ev": {"r2scan": 4.139, "hse06": 5.129, "dielectric_dependent_pbe0": 6.224, "dielectric_dependent_pbe0_with_vibrations": 6.016}, "cations": {"B": {"anions_around": 3.0, "median_bond_angstrom": 1.379}, "Sm": {"anions_around": 6.714, "median_bond_angstrom": 2.385}}, "largest_force_left_ev_angstrom": 0.048, "structure_from_learned_potential": {"lattice_angstrom": [[11.214, 0.0, 0.0], [0.0, 11.214, 0.0], [0.0, 0.0, 11.214]], "sites_fractional": [["O", 0.8543, 0.4187, 0.097], ["B", 0.2223, 0.2785, 0.5011], ["Sm", 0.0034, 0.0786, 0.861], ["B", 0.065, 0.3166, 0.6656], ["O", 0.6451, 0.8983, 0.5236], ["O", 0.3742, 0.7034, 0.8982], ["O", 0.615, 0.8781, 0.9891], ["B", 0.0858, 0.9149, 0.6302], ["B", 0.5718, 0.2349, 0.0182], ["Sm", 0.4319, 0.2783, 0.2703], ["O", 0.9341, 0.2415, 0.9344], ["O", 0.7608, 0.1841, 0.5376], ["Sm", 0.2067, 0.0288, 0.3455], ["Sm", 0.781, 0.9188, 0.6548], ["O", 0.1902, 0.4713, 0.9251], ["O", 0.7702, 0.9623, 0.2669], ["O", 0.1667, 0.606, 0.5394], ["O", 0.2644, 0.6579, 0.0791], ["Sm", 0.7105, 0.3394, 0.4249], ["O", 0.3468, 0.4529, 0.1912], ["Sm", 0.344, 0.0616, 0.035], ["B", 0.4813, 0.9645, 0.7657], ["O", 0.1227, 0.7183, 0.7671], ["O", 0.3782, 0.4566, 0.7424], ["O", 0.6905, 0.6362, 0.4909], ["Sm", 0.9899, 0.5567, 0.477], ["O", 0.5351, 0.4986, 0.8791], ["Sm", 0.9492, 0.164, 0.4601], ["O", 0.6348, 0.3889, 0.6121], ["Sm", 0.5925, 0.7137, 0.8964], ["O", 0.5961, 0.0002, 0.7531], ["O", 0.653, 0.2476, 0.9247], ["Sm", 0.4741, 0.5931, 0.2665], ["O", 0.7034, 0.7473, 0.7308], ["O", 0.1311, 0.9813, 0.7213], ["O", 0.1311, 0.9008, 0.5188], ["O", 0.4171, 0.636, 0.4644], ["Sm", 0.8728, 0.603, 0.1658], ["O", 0.9835, 0.8417, 0.6628], ["O", 0.7221, 0.6336, 0.0276], ["O", 0.2483, 0.8979, 0.0018], ["Sm", 0.5395, 0.7559, 0.5744], ["Sm", 0.9855, 0.4266, 0.9323], ["O", 0.4399, 0.8599, 0.7102], ["Sm", 0.2446, 0.7476, 0.4271], ["O", 0.8624, 0.4294, 0.5394], ["B", 0.1758, 0.235, 0.044], ["O", 0.8799, 0.9854, 0.491], ["O", 0.4, 0.0164, 0.8423], ["B", 0.482, 0.5146, 0.7711], ["O", 0.3845, 0.7699, 0.2704], ["O", 0.1291, 0.833, 0.2798], ["Sm", 0.9332, 0.2016, 0.1472], ["O", 0.365, 0.9132, 0.4194], ["O", 0.1024, 0.3141, 0.1052], ["O", 0.02, 0.0698, 0.2864], ["O", 0.9961, 0.8965, 0.9569], ["O", 0.8598, 0.2598, 0.3151], ["O", 0.8615, 0.694, 0.3746], ["Sm", 0.4619, 0.4536, 0.5387], ["O", 0.4757, 0.6433, 0.0688], ["O", 0.3289, 0.3187, 0.4592], ["O", 0.043, 0.4061, 0.743], ["O", 0.8509, 0.0218, 0.04], ["O", 0.9482, 0.6343, 0.6716], ["Sm", 0.6708, 0.8387, 0.1666], ["Sm", 0.9377, 0.8928, 0.3337], ["Sm", 0.1576, 0.4999, 0.1548], ["Sm", 0.7548, 0.5545, 0.6679], ["O", 0.5369, 0.124, 0.0498], ["B", 0.0172, 0.7276, 0.7043], ["Sm", 0.1146, 0.7883, 0.0842], ["O", 0.8978, 0.8238, 0.1286], ["B", 0.4301, 0.8715, 0.3219], ["O", 0.293, 0.2589, 0.0147], ["B", 0.3684, 0.6778, 0.0189], ["O", 0.5841, 0.2045, 0.3494], ["O", 0.1599, 0.1858, 0.4562], ["B", 0.7401, 0.6685, 0.3862], ["Sm", 0.269, 0.8596, 0.8172], ["O", 0.8236, 0.0688, 0.78], ["Sm", 0.7892, 0.2641, 0.7118], ["O", 0.1348, 0.1236, 0.0169], ["O", 0.9938, 0.2193, 0.6591], ["O", 0.0229, 0.6059, 0.0508], ["O", 0.5333, 0.9217, 0.2837], ["O", 0.3235, 0.115, 0.2252], ["O", 0.5356, 0.336, 0.0786], ["Sm", 0.3714, 0.4361, 0.9859], ["O", 0.6756, 0.668, 0.2799], ["O", 0.5322, 0.5916, 0.6924], ["O", 0.0338, 0.54, 0.2906], ["Sm", 0.6821, 0.0465, 0.9228], ["Sm", 0.1922, 0.532, 0.7308], ["B", 0.9104, 0.9137, 0.0415], ["O", 0.5403, 0.4367, 0.3621], ["Sm", 0.6975, 0.4407, 0.9872], ["O", 0.1682, 0.3419, 0.597], ["O", 0.8033, 0.4421, 0.8239], ["Sm", 0.6671, 0.0419, 0.4021]]}, "structure_after_r2scan": {"lattice_angstrom": [[11.316, 0.009, -0.435], [0.009, 11.998, 0.081], [-0.435, 0.081, 10.86]], "sites_fractional": [["O", 0.8784, 0.4374, 0.1026], ["B", 0.2016, 0.2772, 0.4848], ["Sm", 0.0092, 0.0818, 0.8638], ["B", 0.0588, 0.3338, 0.6527], ["O", 0.6254, 0.918, 0.5183], ["O", 0.3286, 0.6928, 0.9065], ["O", 0.6314, 0.875, 0.9737], ["B", 0.0605, 0.9025, 0.616], ["B", 0.5834, 0.2367, 0.0193], ["Sm", 0.4189, 0.2781, 0.2613], ["O", 0.9276, 0.2413, 0.9382], ["O", 0.7654, 0.1923, 0.5455], ["Sm", 0.2113, 0.0148, 0.3578], ["Sm", 0.7714, 0.9192, 0.6645], ["O", 0.1934, 0.4584, 0.946], ["O", 0.7484, 0.9372, 0.2674], ["O", 0.1766, 0.6351, 0.5792], ["O", 0.2871, 0.6754, 0.1243], ["Sm", 0.7078, 0.3401, 0.4229], ["O", 0.368, 0.4557, 0.156], ["Sm", 0.3612, 0.0426, 0.0597], ["B", 0.4897, 0.9554, 0.7698], ["O", 0.0994, 0.747, 0.8019], ["O", 0.3667, 0.4695, 0.7485], ["O", 0.681, 0.6395, 0.4728], ["Sm", 0.0124, 0.5425, 0.5001], ["O", 0.5295, 0.5164, 0.8878], ["Sm", 0.9578, 0.158, 0.4815], ["O", 0.6281, 0.3902, 0.6176], ["Sm", 0.5887, 0.7182, 0.8746], ["O", 0.5972, 0.9993, 0.7521], ["O", 0.6534, 0.2499, 0.9198], ["Sm", 0.487, 0.5869, 0.2614], ["O", 0.6984, 0.7458, 0.7088], ["O", 0.1007, 0.9771, 0.7029], ["O", 0.1134, 0.8829, 0.5097], ["O", 0.3916, 0.6159, 0.4333], ["Sm", 0.8867, 0.6193, 0.1569], ["O", 0.9666, 0.827, 0.6447], ["O", 0.7302, 0.6338, 0.0087], ["O", 0.2375, 0.9104, 0.9826], ["Sm", 0.5342, 0.7601, 0.5431], ["Sm", 0.9887, 0.4157, 0.9301], ["O", 0.4556, 0.8489, 0.7226], ["Sm", 0.22, 0.7214, 0.4043], ["O", 0.8488, 0.4515, 0.5286], ["B", 0.1868, 0.2247, 0.0729], ["O", 0.8708, 0.9913, 0.4982], ["O", 0.409, 0.0062, 0.84], ["B", 0.4712, 0.5274, 0.7734], ["O", 0.5244, 0.7724, 0.3234], ["O", 0.1252, 0.8468, 0.2591], ["Sm", 0.9499, 0.1922, 0.1555], ["O", 0.3633, 0.872, 0.3896], ["O", 0.1251, 0.3063, 0.1321], ["O", 0.0181, 0.063, 0.3052], ["O", 0.9725, 0.9033, 0.9436], ["O", 0.8587, 0.2453, 0.3201], ["O", 0.8684, 0.6783, 0.38], ["Sm", 0.4415, 0.4517, 0.5366], ["O", 0.4849, 0.6912, 0.067], ["O", 0.2983, 0.3291, 0.4432], ["O", 0.0643, 0.4277, 0.7196], ["O", 0.8668, 0.0246, 0.0613], ["O", 0.9539, 0.6325, 0.6937], ["Sm", 0.6468, 0.8121, 0.1645], ["Sm", 0.9356, 0.8902, 0.3375], ["Sm", 0.1767, 0.5026, 0.1575], ["Sm", 0.7518, 0.555, 0.6618], ["O", 0.5471, 0.1336, 0.0525], ["B", 0.0038, 0.7335, 0.7173], ["Sm", 0.1124, 0.7884, 0.0595], ["O", 0.8984, 0.8254, 0.1225], ["B", 0.4457, 0.8603, 0.3025], ["O", 0.3025, 0.2394, 0.0399], ["B", 0.3659, 0.6884, 0.0325], ["O", 0.5786, 0.2046, 0.3436], ["O", 0.1771, 0.1678, 0.4829], ["B", 0.7492, 0.6478, 0.3755], ["Sm", 0.2665, 0.8699, 0.7971], ["O", 0.8204, 0.0726, 0.7887], ["Sm", 0.7716, 0.2617, 0.7356], ["O", 0.1323, 0.1264, 0.0413], ["O", 0.002, 0.2388, 0.6835], ["O", 0.0407, 0.6072, 0.0385], ["O", 0.4628, 0.9238, 0.2007], ["O", 0.319, 0.1138, 0.2449], ["O", 0.553, 0.3308, 0.0808], ["Sm", 0.3759, 0.3976, 0.9626], ["O", 0.698, 0.6247, 0.2573], ["O", 0.516, 0.5953, 0.6865], ["O", 0.0913, 0.587, 0.3156], ["Sm", 0.6868, 0.0464, 0.9382], ["Sm", 0.1887, 0.5778, 0.7778], ["B", 0.9076, 0.9175, 0.0431], ["O", 0.5285, 0.4272, 0.3635], ["Sm", 0.7027, 0.4459, 0.9945], ["O", 0.1109, 0.347, 0.5352], ["O", 0.8061, 0.4378, 0.8268], ["Sm", 0.6803, 0.0544, 0.3996]]}, "run_times": ["r²SCAN and HSE06 on the channel's crystal in our DFT code (4 atoms): 11 s on 16 vCPUs (Intel Xeon).", "melt, quench and vibrations of the glass with PET-MAD, 6 runs (100 atoms): 1,105 to 3,260 s each on 4 vCPUs (AMD EPYC, Intel Xeon).", "r²SCAN relaxation of the glass in our DFT code, 6 runs (100 atoms): 294 to 645 s each on 16 vCPUs (AMD EPYC, Intel Xeon).", "levels of the glass in our DFT code, once with HSE06 and twice with dielectric-dependent PBE0, 6 runs (100 atoms): 169 to 279 s each on 16 vCPUs (AMD EPYC, Intel Xeon).", "melt and quench of the insulator on the channel with PET-MAD, 10 runs (287 atoms): 917 to 2,361 s each on 16 vCPUs (AMD EPYC, Intel Xeon).", "r²SCAN relaxation of the stack in our DFT code, 10 runs (377 atoms): 479 to 1,450 s each on 16 vCPUs (AMD EPYC, Intel Xeon)."]}